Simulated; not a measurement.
{"subject": "A step of wet etching: the Si–Si bond of Si(SiH₃)(OH)₂–SiH₃, attacked in water by HO₂⁻, as an oxidant, with 3 further water molecules", "context": "The cluster is a free molecule that stands for one site of silicon, with no lattice to hold it. The etchant is met in the SC-1 clean. Clusters and etchants are crossed systematically, so this needn't be a workable etch, and one step's rate isn't a film's etch rate.", "cluster_smiles": "O[Si:1](O)([SiH3])[SiH3:2]", "etchant_smiles": "[O-:3][OH:4]", "numbered_atoms": "1 is the centre, 2 leaves it, and 3 or an atom like it attacks, and parts from 4. Protons on N, O, S and halogens are free to move, so the names are of the starting forms.", "total_charge": -1, "method": {"search": "A learned potential (OrbMol-v2), with a correction for the solvent that we fitted to DFT, searched at random for the complexes, intermediates and saddles, with protons passing directly or by way of the other molecules. It kept only paths on which the named etchant breaks the named bond, though a water may bind the centre too, and which leave the cluster's other bonds whole. So an attack by another of the molecules, on another bond or on a capping group may be faster. Most of that search ran on a quicker network that we taught to copy the potential, which then refined the lowest. All structures are closed shells, so no path by way of radicals, or of the solid's own electrons and holes, was searched.", "structures_and_vibrations": "B3LYP-D4 in PySCF, in a C-PCM continuum of water with SMD's radii (but at least 2 Å for metals), then converged the lowest candidates, followed each saddle downhill to both its ends by relaxations in short steps, and gave the vibrations, by differences of its forces. Its basis is def2-SVP on H to F, and def2-TZVP on heavier atoms without the main groups' f functions, with diffuse functions on N, chalcogens and halogens. Every structure, vibration and energy here is from DFT or beyond. ", "energies": "Final energies are single points by PySCF, in the def2-TZVPD basis with density fitting, in SMD's continuum of water at 25 °C, with SMD18's radii for Br and I and at least 2 Å for each metal. Elements past Kr have def2's scalar-relativistic core potentials, and there is no other relativity, no spin–orbit coupling and no counterpoise correction. The second continuum is C-PCM, with 1.2 times the van der Waals radii (1.32 Å for H, and at least 2.4 Å for metals) and no surface tensions. The values in a vacuum are on the same structures. There most ions with two or more negative charges don't bind their last electrons, which only the basis holds in. CCSD(T) is a composite estimate of its basis limit in a vacuum, with ωB97M-V's solvation energy added: Hartree–Fock in quadruple zeta, MP2's correlation extrapolated from triple and quadruple zeta (both by PySCF), and Psi4's DLPNO-CCSD(T) less its local MP2 in triple zeta, with its normal cut-offs, but for a tight one on pairs and looser ones on triples. The bases are jun-cc-pV(n+d)Z for H, B to F and Al to Cl, cc-pwCVnZ for the d block, and aug-cc-pwCVnZ less its highest diffuse shell for the heavier p block, with core potentials from Cu on. The d block's outer cores and the heavier p block's d shells are correlated, and other cores are frozen. On 14 small reactions of ours, the local approximation was 0.014 eV (0.6% of their mean size) from canonical CCSD(T) on average, and at most 0.04 eV (3%), and bound every complex a little too weakly.", "charges_and_bond_orders": "Charges, Wiberg's bond orders (both in intrinsic atomic orbitals) and frontier levels are ωB97M-V's in SMD. Atoms are numbered by their lines in that point's own structure, and angles are in degrees.", "free_energies": "A free energy adds to each method's energy the zero-point and thermal terms of a rigid rotor and harmonic oscillator, with Grimme's free-rotor entropy for soft modes, at 1 mol/L. Each state is the lowest arrangement that was found for it, with no symmetry number or entropy of conformers, so values are for one bond. Changes of conformer and of hydrogen bonds, the moves of protons away from an intermediate's centre or within the reactants' and products' complexes, and a metal's uptake of water are all taken to be fast.", "barriers_and_rates": "The barrier is the largest rise in free energy along the path, from the separate reactants, their complex, or any intermediate that is reached before that rise's top. B3LYP-D4, with estimated thermal terms, judges which minima off the path are so reached. But where such a minimum seemed deep enough to raise the barrier, and its way in lay within about 30 kJ/mol of that top, ωB97M-V at 25 °C settles it for all methods. Every method's barrier is along the path that is lowest by ωB97M-V, which needn't be its own lowest. Rates are Eyring's, with no tunnelling or recrossing. The continuum is that of pure water at 25 °C at every temperature, which is a rough stand-in for a hot or concentrated bath, and its own entropy is counted in the energy. Bringing molecules together costs a gas's entropy here, so a barrier from the separate reactants probably grows too fast with temperature, by roughly 15 kJ/mol in 100 K, and these rates give no reliable activation energy."}, "known_errors": "These calculations missed their check against measurements, in every method. On 31 measured rates of molecules in water, ωB97M-V's barriers are 13 kJ/mol (17%) off on average, which is over a hundredfold in rate. It orders 49 of 53 clearly different pairs of molecules' rates rightly, but its differences are about as far off as the measured ones are large. Against 19 etch rates of Si, Ge and their compounds, each taken as one site's barrier, it's 27 kJ/mol (30%) off, and orders only 16 of 21 clear pairs rightly, so it doesn't predict selectivities. Its 22 activation energies are 30 kJ/mol (51%) too low on average. No molecule tested an oxidation, fluoride's attack on Si, or any bond of Si or Ge but Si–O, and nothing tested HfO₂, ZrO₂, a low-k film or any III–V compound but AlN. For Si–Si and Si–H bonds, ωB97M-V's barriers are 4 kJ/mol (5%) off on average against five etch rates of silicon, in baths with no oxidant. In our oxidations by peroxides, ωB97M-V is on average 14 kJ/mol (about 12% of the barrier) above CCSD(T) at 100 highest saddles whose O–O is over 1.7 Å, by up to 49, but on average level with it at 292 shorter ones. So a barrier with a long O–O is probably too high, and its choice between two mechanisms with unlike O–O lengths is unreliable. The products' complex is the lowest oxidised form that was found, which may lie further steps beyond the last saddle. In our own tests, three new searches in place of the one, with an earlier and less thorough way of following them up, moved 102 barriers by 4 kJ/mol (6%) on average, 13 of them by over 10, and by at most 26. Converging and vibrating the structures again in a triple-zeta basis on every atom moved 21 smaller cases' barriers by 1.2 kJ/mol (1.4%) on average, and by at most 4. The forces leave out the grid's response. Adding it, on a finer grid, moved 34 structures' free energies by 0.3 kJ/mol on average (0.4% of a typical barrier), and by at most 3.", "separate_reactants": {"about": "The zero of every level is the cluster alone at 1 mol/L, and the etchant together with its waters at 1 mol/L, each in the continuum. The etchant's waters are arranged as in a further search, for forms with fewer hydrogen bonds, whose softer vibrations lower the free energy. ", "cluster": {"centre": "Si2", "centre's_charge": 1.08, "centre's_neighbours": [{"atoms": "Si2–Si5", "group": "SiH₃, which leaves", "length_ang": 2.353, "bond_order": 0.93, "charge": 0.33}, {"atoms": "Si2–O1", "group": "OH", "length_ang": 1.664, "bond_order": 0.75, "charge": -0.91, "hydrogen_bonds_accepted": 0, "angle_from_the_leaving_atom": 111}, {"atoms": "Si2–O3", "group": "OH", "length_ang": 1.664, "bond_order": 0.75, "charge": -0.91, "hydrogen_bonds_accepted": 0, "angle_from_the_leaving_atom": 104}, {"atoms": "Si2–Si4", "group": "SiH₃", "length_ang": 2.353, "bond_order": 0.93, "charge": 0.33, "angle_from_the_leaving_atom": 115}], "highest_filled_eV": -9.265, "lowest_empty_eV": 0.773}, "etchant_with_its_waters": {"molecules": "HO₂⁻ + 3 H₂O", "highest_filled_eV": -8.871, "imaginary_modes_counted_as_real_per_cm": ["54i"]}}, "mechanism": "oxidation in several steps", "lowest_path_found": [{"point": "the reactants' complex", "molecules": "Si₃H₇O₂⁻ + H₂O₂ + 3 H₂O", "free_energy_at_25_C_kJ_per_mol": {"ωB97M-V": -1.5, "PBE0-D3(BJ)": -7.1, "r²SCAN-D4": -11.0, "LC-ωPBE-D3(BJ)": 1.9, "CCSD(T)": -1.0, "ωB97M-V in C-PCM": -8.3}, "energy_without_thermal_terms_by_ωB97M-V_kJ_per_mol": -77.4, "centre": "Si2", "centre's_charge": 1.09, "centre's_neighbours": [{"atoms": "Si2–Si5", "group": "SiH₃, which leaves", "length_ang": 2.371, "bond_order": 0.88, "charge": 0.26}, {"atoms": "Si2–O1", "group": "OH", "length_ang": 1.677, "bond_order": 0.71, "charge": -0.94, "hydrogen_bonds_accepted": 0, "angle_from_the_leaving_atom": 107}, {"atoms": "Si2–O3", "group": "O", "length_ang": 1.614, "bond_order": 0.9, "charge": -1.02, "hydrogen_bonds_accepted": 3, "angle_from_the_leaving_atom": 111}, {"atoms": "Si2–Si4", "group": "SiH₃", "length_ang": 2.364, "bond_order": 0.91, "charge": 0.29, "angle_from_the_leaving_atom": 110}]}, {"point": "saddle 1", "what": "Between the two ends of its descents, Si2–O7 forms.", "unstable_mode_per_cm": "63i", "that_mode_mostly_changes": ["Si2–O7"], "free_energy_at_25_C_kJ_per_mol": {"ωB97M-V": 25.7, "PBE0-D3(BJ)": 32.4, "r²SCAN-D4": 23.3, "LC-ωPBE-D3(BJ)": 35.7, "CCSD(T)": 31.7, "ωB97M-V in C-PCM": 22.1}, "energy_without_thermal_terms_by_ωB97M-V_kJ_per_mol": -55.3, "centre": "Si2", "centre's_charge": 1.1, "centre's_neighbours": [{"atoms": "Si2–Si5", "group": "SiH₃, which leaves", "length_ang": 2.346, "bond_order": 0.91, "charge": 0.32}, {"atoms": "Si2–O1", "group": "OH", "length_ang": 1.714, "bond_order": 0.65, "charge": -0.94, "hydrogen_bonds_accepted": 0, "angle_from_the_leaving_atom": 97}, {"atoms": "Si2–O3", "group": "OH", "length_ang": 1.675, "bond_order": 0.72, "charge": -0.94, "hydrogen_bonds_accepted": 0, "angle_from_the_leaving_atom": 119}, {"atoms": "Si2–Si4", "group": "SiH₃", "length_ang": 2.347, "bond_order": 0.91, "charge": 0.29, "angle_from_the_leaving_atom": 118}, {"atoms": "Si2–O7", "group": "O(O)", "length_ang": 2.311, "bond_order": 0.22, "charge": -0.55, "hydrogen_bonds_accepted": 2, "angle_from_the_leaving_atom": 77}]}, {"point": "intermediate 1", "what": "an adduct", "molecules": "Si₃H₉O₄⁻ + 3 H₂O", "free_energy_at_25_C_kJ_per_mol": {"ωB97M-V": 12.5, "PBE0-D3(BJ)": 18.1, "r²SCAN-D4": 8.0, "LC-ωPBE-D3(BJ)": 25.1, "CCSD(T)": 17.3, "ωB97M-V in C-PCM": 2.3}, "energy_without_thermal_terms_by_ωB97M-V_kJ_per_mol": -70.9, "centre": "Si2", "centre's_charge": 1.13, "centre's_neighbours": [{"atoms": "Si2–Si5", "group": "SiH₃, which leaves", "length_ang": 2.368, "bond_order": 0.88, "charge": 0.27}, {"atoms": "Si2–O1", "group": "OH", "length_ang": 1.789, "bond_order": 0.53, "charge": -0.97, "hydrogen_bonds_accepted": 0, "angle_from_the_leaving_atom": 94}, {"atoms": "Si2–O3", "group": "OH", "length_ang": 1.71, "bond_order": 0.66, "charge": -0.88, "hydrogen_bonds_accepted": 1, "angle_from_the_leaving_atom": 118}, {"atoms": "Si2–Si4", "group": "SiH₃", "length_ang": 2.377, "bond_order": 0.86, "charge": 0.27, "angle_from_the_leaving_atom": 123}, {"atoms": "Si2–O6", "group": "O(O)", "length_ang": 1.844, "bond_order": 0.49, "charge": -0.54, "hydrogen_bonds_accepted": 1, "angle_from_the_leaving_atom": 91}]}, {"point": "saddle 2", "what": "Between the two ends of its descents, Si5–O6 forms, Si2–Si5 breaks, O6–O7 breaks, H19 moves from O1 to O9, H20 moves from O8 to O7 and H23 moves from O9 to O8.", "unstable_mode_per_cm": "220i", "that_mode_mostly_changes": ["O6–O7", "Si5–O6"], "free_energy_at_25_C_kJ_per_mol": {"ωB97M-V": 23.5, "PBE0-D3(BJ)": 20.4, "r²SCAN-D4": -3.6, "LC-ωPBE-D3(BJ)": 47.4, "CCSD(T)": 22.3, "ωB97M-V in C-PCM": 14.9}, "energy_without_thermal_terms_by_ωB97M-V_kJ_per_mol": -59.2, "centre": "Si2", "centre's_charge": 1.23, "centre's_neighbours": [{"atoms": "Si2–Si5", "group": "SiH₃, which leaves", "length_ang": 2.483, "bond_order": 0.67, "charge": 0.21}, {"atoms": "Si2–O1", "group": "OH", "length_ang": 1.735, "bond_order": 0.59, "charge": -0.94, "hydrogen_bonds_accepted": 1, "angle_from_the_leaving_atom": 169}, {"atoms": "Si2–O3", "group": "OH", "length_ang": 1.709, "bond_order": 0.65, "charge": -0.88, "hydrogen_bonds_accepted": 1, "angle_from_the_leaving_atom": 90}, {"atoms": "Si2–Si4", "group": "SiH₃", "length_ang": 2.372, "bond_order": 0.85, "charge": 0.26, "angle_from_the_leaving_atom": 94}, {"atoms": "Si2–O6", "group": "O(O)", "length_ang": 1.726, "bond_order": 0.64, "charge": -0.57, "hydrogen_bonds_accepted": 0, "angle_from_the_leaving_atom": 74}], "other_changing_bonds": [{"atoms": "Si5–O6", "length_ang": 2.601, "bond_order": 0.12}, {"atoms": "O6–O7", "length_ang": 1.569, "bond_order": 0.86}, {"atoms": "O7–H20", "length_ang": 1.836, "bond_order": 0.08}]}, {"point": "the products' complex", "molecules": "Si₃H₇O₃⁻ + 4 H₂O", "free_energy_at_25_C_kJ_per_mol": {"ωB97M-V": -550.3, "PBE0-D3(BJ)": -528.1, "r²SCAN-D4": -544.3, "LC-ωPBE-D3(BJ)": -536.9, "CCSD(T)": -558.3, "ωB97M-V in C-PCM": -556.3}, "energy_without_thermal_terms_by_ωB97M-V_kJ_per_mol": -623.6, "centre": "Si2", "centre's_charge": 1.53, "centre's_neighbours": [{"atoms": "Si2–Si5", "group": "SiH₃(O), which leaves", "length_ang": 3.135, "bond_order": 0, "charge": 1.03}, {"atoms": "Si2–O1", "group": "OH", "length_ang": 1.658, "bond_order": 0.72, "charge": -0.94, "hydrogen_bonds_accepted": 0}, {"atoms": "Si2–O3", "group": "O", "length_ang": 1.598, "bond_order": 0.92, "charge": -1.04, "hydrogen_bonds_accepted": 3}, {"atoms": "Si2–Si4", "group": "SiH₃", "length_ang": 2.35, "bond_order": 0.86, "charge": 0.24}, {"atoms": "Si2–O6", "group": "O(Si)", "length_ang": 1.659, "bond_order": 0.68, "charge": -1.02, "hydrogen_bonds_accepted": 0}]}], "barrier": {"at_25_C_kJ_per_mol": {"ωB97M-V": 27.2, "PBE0-D3(BJ)": 39.5, "r²SCAN-D4": 34.3, "LC-ωPBE-D3(BJ)": 47.4, "CCSD(T)": 32.6, "ωB97M-V in C-PCM": 30.4}, "range_over_the_methods_kJ_per_mol": 20.2, "that_range_as_percent_of_ωB97M-V's_barrier": 74, "by_ωB97M-V_it_runs": "from the reactants' complex to saddle 1", "its_parts_by_ωB97M-V_kJ_per_mol": {"energy_in_a_vacuum": 33.7, "the_continuum": -11.6, "zero_point_energy": 0.9, "thermal_enthalpy": -2.1, "minus_T_times_entropy": 6.3}, "the_same_rise_by_the_structures'_B3LYP-D4_kJ_per_mol": 44.8}, "rates": [{"celsius": 25, "barrier_by_ωB97M-V_kJ_per_mol": 27.2, "log10_of_the_rate_per_second_with_1_mol_per_L_of_etchant": {"ωB97M-V": 8.0, "PBE0-D3(BJ)": 5.9, "r²SCAN-D4": 6.8, "LC-ωPBE-D3(BJ)": 4.5, "CCSD(T)": 7.1, "ωB97M-V in C-PCM": 7.5}, "log10_of_the_dilute_rate_constant_from_the_separate_reactants_by_ωB97M-V_L_per_mol_s": 8.3}, {"celsius": 80, "barrier_by_ωB97M-V_kJ_per_mol": 37.7, "log10_of_the_rate_per_second_with_1_mol_per_L_of_etchant": {"ωB97M-V": 7.3, "PBE0-D3(BJ)": 6.3, "r²SCAN-D4": 7.6, "LC-ωPBE-D3(BJ)": 4.0, "CCSD(T)": 6.4, "ωB97M-V in C-PCM": 7.8}}], "net_reaction": {"about": "That bond's reaction with the neutral reagent, between separate molecules in the continuum with no explicit water, each at 1 mol/L but for water, which is pure. The path's own products may differ from these, as by taking up water. Against eight measured equilibria, ωB97M-V's net reactions are 28 kJ/mol (109%) too favourable for the four in which HF replaces a borate's OH, and 6 (47%) off on average for the rest.", "smiles": "OO + O[Si](O)([SiH3])[SiH3] >> O + O[Si](O)([SiH3])O[SiH3]", "free_energy_at_25_C_kJ_per_mol": {"ωB97M-V": -546.1, "PBE0-D3(BJ)": -519.1, "r²SCAN-D4": -534.9, "LC-ωPBE-D3(BJ)": -534.3, "CCSD(T)": -556.0, "ωB97M-V in C-PCM": -548.6}, "energy_without_thermal_terms_by_ωB97M-V_kJ_per_mol": -561.4}, "other_saddles_or_held_points": {"about": "These are the structures' own B3LYP-D4 energies, with no thermal terms, above the reactants' complex. None is on the paths above.", "list": [{"between": ["the reactants' complex", "an intermediate with the bond whole"], "is_a_saddle": true, "energy_kJ_per_mol": 49.8, "changing_bonds_ang": ["Si–O 2.51"]}, {"between": ["intermediate 1", "an intermediate with the bond whole"], "is_a_saddle": true, "energy_kJ_per_mol": 61.5, "changing_bonds_ang": ["Si–O 2.92", "Si–O 2.18"]}]}, "starts_in_the_search": 8883, "series": ["Si–SiH₃, with OH or SiH₃ on the centre, in which what changes is the number of SiH₃ groups on the centre", "Si(SiH₃)–SiH₃, with H or OH on the centre, in which what changes is the number of OH groups on the centre", "Si(SiH₃)–SiH₃, with OH or F on the centre, in which what changes is the number of F groups on the centre", "M(OH)₂ with two M′H₃ groups, one of which leaves, in which what changes is the elements M and M′", "Si(SiH₃)(OH)₂–SiH₃ with each etchant"], "structures_ang": {"the separate cluster": ["O -1.272 -1.494 0.429", "Si -0.250 -0.180 0.429", "O -0.117 0.490 1.946", "Si -1.259 1.321 -1.077", "Si 1.951 -0.820 -0.104", "H -1.014 -2.288 0.924", "H -0.899 0.903 2.347", "H -2.605 1.724 -0.587", "H -0.422 2.542 -1.217", "H -1.409 0.693 -2.417", "H 2.867 0.349 -0.034", "H 1.998 -1.378 -1.482", "H 2.433 -1.861 0.844"], "the reactants' complex": ["O 0.501 2.181 0.302", "Si -0.462 0.963 -0.333", "O -0.558 -0.289 0.682", "Si -2.560 1.984 -0.715", "Si 0.503 0.303 -2.395", "O 1.172 -0.095 2.627", "O 2.187 0.662 1.930", "O -2.923 -0.975 1.683", "O 0.720 -2.480 -0.028", "O 3.134 -1.291 0.363", "H 1.233 1.821 0.854", "H 0.447 -0.185 1.920", "H -3.510 1.022 -1.343", "H -2.449 3.152 -1.635", "H -3.183 2.470 0.549", "H -0.244 -0.818 -3.035", "H 1.916 -0.146 -2.227", "H 0.518 1.427 -3.376", "H 2.616 -0.032 1.347", "H -2.036 -0.724 1.294", "H -3.401 -1.393 0.953", "H 0.536 -3.163 0.634", "H 0.176 -1.682 0.253", "H 3.375 -0.923 -0.501", "H 2.289 -1.788 0.197"], "saddle 1": ["O -2.245 -1.765 -2.140", "Si -1.296 -0.976 -0.950", "O -1.852 -1.791 0.403", "Si 0.910 -1.517 -1.544", "Si -2.046 1.207 -1.369", "O -0.133 -0.439 1.902", "O -0.179 0.285 0.633", "O -0.761 2.610 1.868", "O 2.256 1.342 0.470", "O 2.601 -0.851 2.103", "H -2.150 -2.729 -2.184", "H -1.332 -1.533 1.198", "H 1.694 -2.060 -0.400", "H 0.984 -2.543 -2.629", "H 1.639 -0.322 -2.054", "H -2.752 1.342 -2.678", "H -0.930 2.192 -1.387", "H -3.008 1.648 -0.319", "H 1.313 1.000 0.476", "H -0.578 1.780 1.350", "H -0.751 3.319 1.209", "H 2.228 2.160 0.989", "H 2.888 -1.593 1.549", "H 2.688 -0.057 1.521", "H 0.816 -0.710 1.981"], "intermediate 1": ["O -2.777 0.617 -1.076", "Si -1.017 0.401 -0.840", "O -1.257 0.553 0.846", "Si -1.101 -1.752 -1.844", "Si -0.449 2.354 -2.052", "O 0.760 0.013 -0.542", "O 1.562 1.146 -0.075", "O 1.735 -1.270 3.458", "O 0.753 1.174 2.541", "O 1.438 -2.145 0.906", "H -3.047 0.689 -2.002", "H -2.170 0.791 1.066", "H -1.930 -2.675 -1.010", "H -1.810 -1.656 -3.157", "H 0.177 -2.469 -2.121", "H -0.476 3.581 -1.199", "H -1.447 2.617 -3.135", "H 0.880 2.337 -2.729", "H 1.369 1.174 0.900", "H 2.677 -1.203 3.676", "H 1.707 -1.648 2.541", "H 1.092 0.340 2.942", "H -0.081 0.918 2.079", "H 1.209 -1.343 0.360", "H 2.205 -2.543 0.467"], "saddle 2": ["O 0.386 1.609 -0.779", "Si 0.570 -0.115 -0.711", "O -1.083 -0.505 -0.902", "Si 1.927 -0.099 -2.656", "Si 1.050 -2.496 -0.194", "O 1.248 -0.134 0.877", "O 1.464 1.243 1.598", "O -1.138 1.224 2.656", "O -1.889 2.682 0.448", "O -2.230 -1.093 1.552", "H 1.247 1.830 0.835", "H -1.636 0.213 -1.250", "H 3.207 0.630 -2.402", "H 1.288 0.576 -3.826", "H 2.320 -1.463 -3.120", "H 0.428 -3.097 1.031", "H 0.567 -3.370 -1.318", "H 2.510 -2.816 -0.088", "H -0.444 1.994 -0.412", "H -0.188 1.217 2.398", "H -1.489 0.353 2.356", "H -2.714 2.306 0.107", "H -1.713 2.188 1.290", "H -1.851 -0.954 0.652", "H -1.837 -1.924 1.859"], "the products' complex": ["O 2.079 -0.659 -0.611", "Si 0.644 -0.561 0.212", "O -0.366 0.534 -0.367", "Si -0.364 -2.683 0.265", "Si 0.708 0.589 3.127", "O 1.131 -0.213 1.759", "O -2.795 0.666 0.743", "O -0.615 0.684 -2.981", "O 1.673 -0.759 -3.322", "O 0.049 3.074 0.348", "H 1.997 -0.741 -1.594", "H -0.105 2.123 0.082", "H 0.544 -3.741 0.794", "H -1.585 -2.692 1.121", "H -0.786 -3.117 -1.098", "H 1.539 1.807 3.282", "H 0.939 -0.302 4.291", "H -0.725 0.979 3.091", "H -1.889 0.603 0.325", "H -0.548 0.666 -1.976", "H -0.511 1.615 -3.229", "H -2.611 0.751 1.690", "H 0.826 -0.240 -3.315", "H 1.423 -1.645 -3.627", "H -0.651 3.262 0.990"]}, "run_times": ["search by a learned potential (OrbMol-v2) plus a model of solvation (25 atoms): 723 s on 32 vCPUs (Intel Xeon).", "convergence of saddles, with the descents to their ends, by B3LYP-D4 in C-PCM water, in PySCF, 4 runs (25 atoms): 472 to 936 s each on 8 vCPUs (Intel Xeon).", "relaxation of the lowest candidates by B3LYP-D4 in C-PCM water, in PySCF, 3 runs (25 atoms): 360 to 428 s each on 8 vCPUs (AMD EPYC, Intel Xeon).", "vibrations by B3LYP-D4 in C-PCM water, in PySCF, 6 runs (14 to 25 atoms): 86 to 920 s each on 16 vCPUs (AMD EPYC, Intel Xeon).", "search by a learned potential (OrbMol-v2) plus a model of solvation, 3 runs (12 to 14 atoms): 25 to 329 s each on 16 vCPUs (AMD EPYC).", "relaxation of the lowest candidates by B3LYP-D4 in C-PCM water, in PySCF, 5 runs (3 to 14 atoms): 17 to 145 s each on 4 vCPUs (AMD EPYC).", "vibrations by B3LYP-D4 in C-PCM water, in PySCF, 4 runs (3 to 13 atoms): 7 to 368 s each on 4 vCPUs (AMD EPYC).", "search by a learned potential (OrbMol-v2) plus a model of solvation, 2 runs (3 to 4 atoms): 10 to 60 s each on 4 vCPUs (AMD EPYC).", "def2-TZVPD single points in PySCF, in four functionals in SMD water, and in ωB97M-V also in C-PCM and a vacuum, 10 runs (3 to 25 atoms): 18 to 1,011 s each on 4 vCPUs (AMD EPYC, Intel Xeon)."]}